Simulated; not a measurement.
{"formula": "BaCaMnTe3", "space_group": "Cmcm", "property": "refractive index and optical absorption", "method": {"name": "r²SCAN+rVV10 by independent particles, moved to HSE06's gap, without excitons, local fields, phonons or spin–orbit coupling", "program": "dft", "known_error": "We have no test on magnets, and in our tests on 54 other crystals with direct gaps over 1.2 eV, it missed the refractive index measured below the gap by 3% on average."}, "notes": ["In a magnet one shift for all transitions is crude, and those within an ion's own shell, which colour many such crystals, are missing. If p, d or f levels of Te form a band edge, spin–orbit coupling mixes them, which can brighten a weak or forbidden transition, though not one that parity forbids, and can shrink the spread between polarisations.", "The onsets share the error of HSE06's gap. In our tests on eight chalcogenides of divalent manganese, HSE06 missed the measured gap by 0.3 eV on average, and was about 1 eV too narrow in the one oxide.", "The remaining notes are on the crystal's structure and ground state.", "Without a U, the gap in r²SCAN+rVV10 of a compound with moments on an open d shell can be several times too narrow.", "With spin–orbit coupling a gap in r²SCAN+rVV10 is usually too narrow, so it needn't be nearer the real one than the gap without.", "r²SCAN+rVV10 can choose the wrong magnetic order, or give one to a crystal that really has none."], "caution": "Some of these results are doubtful; see the notes after them.", "structure": {"cell": {"a": 4.559, "b": 15.016, "c": 11.677}, "sites": [["Ba", "4c", 0, 0.2487, 0.25], ["Ca", "4a", 0, 0, 0], ["Mn", "4c", 0, 0.532, 0.25], ["Te", "4c", 0, 0.9273, 0.25], ["Te", "8f", 0, 0.3604, 0.565]], "relaxed_in": "r²SCAN+rVV10", "starting_structure": "a calculated one from the Open Quantum Materials Database"}, "values": {"refractive_index_at_long_wavelengths": 2.54, "electronic_permittivity": 6.46, "refractive_index_at_589_nm": 2.82, "refractive_index_at_589_nm_by_polarisation": {"along a": 2.82, "along b": 2.76, "along c": 2.87}, "birefringence_at_long_wavelengths": 0.043, "birefringence_at_589_nm": 0.116, "abbe_number": null, "onset_of_direct_absorption_at_1_per_μm_eV": 2.56, "onset_above_band_gap_eV": 0.51, "onset_of_direct_absorption_at_10_per_μm_eV": 2.84, "direct_absorption_at_589_nm_per_μm": 0, "efficiency_of_an_ideal_solar_cell_0.5_μm_thick_by_direct_absorption_percent": 11.7}, "ground_state": {"method": "r²SCAN+rVV10", "program": "dft", "energy_above_hull_meV_per_atom": 10, "magnetic_order": "antiferromagnetic"}, "notes_on_the_results": {"notes": ["Every transition is moved up by 0.47 eV, which makes the least direct gap 2.18 eV, as in HSE06. The band gap in HSE06 is 2.05 eV, and without phonons nothing is absorbed between the two.", "The transition across r²SCAN+rVV10's least direct gap is weak: its Kane energy 2|p|²/m is 0.37 eV, as a mean over polarisations (0.00 along a, 0.00 along b and 1.1 along c). The first transition at that point whose mean Kane energy is 1 eV or more lies 1.18 eV higher.", "Direct absorption that is under 1 per μm, but can still matter in a thick piece, begins at the least direct gap of 2.18 eV.", "Some polarisation reaches 1 per μm at 2.24 eV, and at 2.65 eV all of them do, a spread of 0.41 eV. By axis, it is first reached at 2.58 eV along a, 2.65 eV along b and 2.24 eV along c.", "Up to 9 eV, the mean ε₂, smoothed, has a peak of 9.7 at 5.6 eV.", "The mean index rises by 0.3375 from 656 to 486 nm, for an Abbe number of 5.4, which doesn't count, since the crystal absorbs at or near those wavelengths.", "Sunlight (AM1.5G) offers 13.6 mA/cm² above the band gap of 2.05 eV, of which a film 500 nm thick on a mirror, with no reflection at its front, absorbs 7.3 by direct transitions. With only the radiative loss of a perfect absorber with that gap, a film's efficiency would be 11.7%.", "The order of its spins splits polarisations that the given structure makes alike, so the spread of the onsets is unsure, and the birefringence may owe something to that order.", "Spin–orbit coupling, which is left out, narrows the band gap by an estimated 0.21 eV, and may move the onsets by as much. The absorption at 589 nm could then be much stronger.", "The remaining notes are on the crystal's structure and ground state.", "The ground state's band edges weren't searched for again with spin–orbit coupling, so its gap with that may be too wide."]}, "run_times": {"this_property": ["HSE06 single point with band energies (24 atoms, 12 k-points, bands at 6 k-points, spin-polarised): 75 s on 32 vCPUs (AMD EPYC).", "PBEsol+U single point (24 atoms, 4 k-points, spin-polarised): 16 s on 4 vCPUs (AMD EPYC).", "HSE06 single point (24 atoms, 12 k-points, spin-polarised): 8.9 min on 32 vCPUs (AMD EPYC).", "r²SCAN+rVV10 single point with independent-particle optics, 2 runs (24 atoms, 48 k-points, spin-polarised): 2.4 min (1 k-point for the optics, 108 empty bands) and 58 min (197 empty bands) on 16 vCPUs (AMD EPYC).", "Together these used 21 vCPU-hours."]}}